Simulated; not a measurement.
{"formula": "C12H21BrO3", "space_group": "P-1", "property": "effective masses", "method": {"name": "r²SCAN+rVV10 without spin–orbit coupling or phonons, as the bare bands' conductivity masses, averaged over each edge's carriers at 300 K", "program": "The DFT code and BoltzTraP2 26.3.1"}, "notes": ["A carrier's mass is the harmonic mean over directions.", "The distance to the next band is the least at one k-point, among the states within 0.1 eV of the edge.", "A density-of-states mass gives the effective density of states at 300 K, and can lie under the conductivity mass where a band isn't parabolic.", "Values are capped at 50 mₑ. A heavier mass is only rough, and the interpolation's noise can make it far too light.", "Coordinates of k are in the reciprocal axes of the conventional cell.", "The remaining notes are on the crystal's structure and ground state.", "In a crystal of molecules, the gap in r²SCAN+rVV10 was typically 35 to 45% narrower than by G₀W₀ in our tests."], "caution": "Some of these results are doubtful; see the notes after them.", "structure": {"cell": {"a": 6.4, "b": 7.419, "c": 14.401, "alpha": 95.74, "beta": 98.68, "gamma": 110.94}, "sites": [["C", "2i", 0.0446, 0.4046, 0.3345], ["C", "2i", 0.0545, 0.4401, 0.2322], ["C", "2i", 0.1187, 0.178, 0.9335], ["C", "2i", 0.1329, 0.6613, 0.2265], ["C", "2i", 0.1561, 0.6937, 0.1248], ["C", "2i", 0.1798, 0.6741, 0.8315], ["C", "2i", 0.2687, 0.5245, 0.4028], ["C", "2i", 0.3381, 0.7408, 0.3996], ["C", "2i", 0.348, 0.226, 0.9945], ["C", "2i", 0.3523, 0.7954, 0.3], ["C", "2i", 0.3851, 1.0112, 0.3022], ["C", "2i", 0.4289, 0.2252, 0.7236], ["H", "2i", 0.0017, 0.2483, 0.3356], ["H", "2i", -0.0041, 0.7067, 0.2438], ["H", "2i", 0.0942, 0.5601, 0.6429], ["H", "2i", 0.1439, 0.2325, 0.1783], ["H", "2i", 0.1732, 0.6684, 0.9064], ["H", "2i", 0.2069, 0.5835, 0.09], ["H", "2i", 0.2361, 0.8273, 0.8219], ["H", "2i", 0.2312, 0.036, 0.3114], ["H", "2i", 0.2586, 0.4971, 0.4754], ["H", "2i", 0.2759, 0.8398, 0.1226], ["H", "2i", 0.3057, 0.6163, 0.8129], ["H", "2i", 0.2802, 0.1244, 0.6713], ["H", "2i", 0.3548, 0.2974, 0.0654], ["H", "2i", 0.3821, 0.0933, 0.9985], ["H", "2i", 0.4041, 0.4806, 0.3825], ["H", "2i", 0.4302, 0.0613, 0.2367], ["H", "2i", 0.4064, 0.1851, 0.7935], ["H", "2i", 0.4782, 0.329, 0.9641], ["H", "2i", 0.433, 0.3732, 0.7248], ["H", "2i", 0.4981, 0.8283, 0.449], ["H", "2i", 0.5244, 0.1021, 0.3611], ["O", "2i", 0.003, 0.9813, 0.1128], ["O", "2i", 0.0609, 0.334, 0.9349], ["O", "2i", 0.2196, 0.3724, 0.1999], ["Br", "2i", 0.115, 0.8295, 0.4576]], "relaxed_in": "r²SCAN+rVV10", "starting_structure": "a measured one from the Crystallography Open Database"}, "values": {"electron_mass_mₑ": 4.0, "electron_masses_by_direction_mₑ": {"at 17° from [1−10]": 1.5, "at 8° from [110]": 9.5, "normal to the ab plane": "over 50"}, "electron_density_of_states_mass_mₑ": 4.8, "effective_density_of_conduction_states_at_300_K_per_cm3": 2.6e+20, "conduction_bottom_at": "zone-boundary point k = (0.5, 0, −0.5)", "distance_to_the_next_conduction_band_eV": 0.15, "hole_mass_mₑ": 19, "hole_masses_by_direction_mₑ": {"at 6° from b": 9.5, "at 17° from a": 31, "at 7° from the normal to the ab plane": 46}, "hole_density_of_states_mass_mₑ": 11, "effective_density_of_valence_states_at_300_K_per_cm3": 9.4e+20, "valence_top_at": "near k = (0.25, 0.06, −0.42)", "distance_to_the_next_valence_band_eV": 0.0}, "ground_state": {"method": "r²SCAN+rVV10", "program": "dft", "energy_above_hull_meV_per_atom": 113, "magnetic_order": "none"}, "notes_on_the_results": {"notes": ["Electrons, whose edge lies at the zone-boundary point k = (0.5, 0, −0.5): 1.53 mₑ at 17° from [1−10], 9.54 at 8° from [110] and 1100 normal to the ab plane, with a harmonic mean of 3.95. Their density-of-states mass, with all bands and valleys, is 4.76 mₑ. At the edge's own wavevector, the next band lies 0.34 eV higher. Among the states within 0.1 eV of the edge, that vertical distance falls to about 0.15 eV.", "The valence band comes within 0.02 eV of its top at the zone-boundary point k = (0.5, 0, −0.5) too.", "HSE06 puts a band edge in another valley, so the masses may differ from these.", "The remaining notes are on the crystal's structure and ground state.", "Its volume ends 6% smaller than in the measured structure from which it began. The calculation leaves out thermal and zero-point expansion."], "on_the_method": {"known_error": "We have no test on crystals of molecules or on bands as narrow as its electrons' and holes', whose masses depend strongly on the functional, and whose real carriers often hop as small polarons."}}, "run_times": {"this_property": ["r²SCAN+rVV10 single point with band energies, 5 runs (74 atoms, 18 k-points): from 10 s (bands at 1 k-point) to 1.7 min (bands at 236 k-points) on 16 vCPUs (Intel Xeon), summing to 5.4 min.", "BoltzTraP2, band interpolation and Boltzmann transport (74 atoms, 7 bands, 258 irreducible k-points): 3 s on 4 vCPUs (Intel Xeon).", "Together these used 87 vCPU-minutes."]}}